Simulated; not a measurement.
{"material": "amorphous Sn₀.₅Ti₀.₅O₁.₄₅N₀.₃₆ on GaN", "family": "amorphous insulators on GaN and silicon carbide", "design": {"channel": "GaN", "host": "Ti", "guest": "Sn", "share": 0.5, "nitrogen": 0.2}, "what": "one periodic stack of amorphous Sn₀.₅Ti₀.₅O₁.₄₅N₀.₃₆ and GaN(0001), with two interfaces", "formula": "Ga120Sn20Ti20H18N136O65", "method": "Quenched from the melt with the learned potential PET-MAD, and partly relaxed in r²SCAN with the channel's inner planes held. The barriers use this stack's line-up, HSE06 edges for the channel, and dielectric-dependent PBE0 edges for the vibrating glass. The channel is two mirrored halves, whose backs are capped with hydrogen and face each other across a gap.", "check_against_measurements": {"summary": "Barriers for holes were compared with 18 photoemission values from three groups, mostly of simple oxides on GaN. A change of insulator within one group's values was 0.63 eV off, against 1.03 eV for predicting no change, but among the metal oxides alone it was hardly better than predicting no change. Barriers for electrons failed the same check (1.6 eV off, no better than no change), and oxynitrides, the interface's own dipole and the other properties are unchecked.", "properties": {"barrier for holes": {"bar": "missed, with an error in a change of 0.63 eV, where 0.5 was allowed and predicting no change gives 1.03", "least_change_taken_as_resolved": "0.65 eV"}}, "failed": {"barrier for electrons": "an error in a change of 1.63 eV, against a bar of 0.50 and 1.60 for predicting no change"}}, "known_limit": "Against 12 measured cases on GaN and SiC, ten of this method's conduction edges were within about 0.8 eV, as often high as low. MgO's was about 3 eV too low, and that of an oxide of Al and Ti 1.5 eV too high. So a change in the barrier for electrons between insulators was no better than predicting none.", "caveats": ["By our own rule, a cell is partly crystallised if its cations' strongest Bragg peak is over half a perfect crystal's. Glassy ones have 0.15 to 0.4 of it, and some lie between.", "The hybrid's gaps of these glasses can miss those of real films by about 2 eV either way. Silica's is 9.9 eV against a measured 8.9 (Afanas'ev and Stesmans, 2000), and MgO's barriers on GaN are 2.3 eV for holes and 0.1 for electrons, against a measured 1.2 and 2.8 (Supardan and colleagues, 2019)."], "against_photoemission": "This very pair wasn't compared. In the check's TiO₂ on GaN, the insulator's conduction edge over the channel's valence edge is 0.53 eV above one group's measured value, and the barrier for holes is 0.34 eV above one group's measured value. Nitrogen moves the valence edge, and this design may miss by another amount.", "quench_ps": 13.8, "partly_crystallised": false, "strongest_bragg_peak_of_the_cations": 0.414, "barriers_ev": {"electrons": 0.018, "holes": 0.089}, "r2scan_gap_at_one_k_point_ev": 1.919, "largest_force_left_ev_angstrom": 0.179, "structure_from_learned_potential": {"lattice_angstrom": [[9.567, 5.524, 0.0], [-9.567, 5.524, 0.0], [0.0, 0.0, 48.625]], "sites_fractional": [["Ga", 0.997, 0.4979, 0.5764], ["Ga", 0.1618, 0.8278, 0.5763], ["Ga", 0.998, 0.9971, 0.5776], ["Ga", 0.1661, 0.3363, 0.5807], ["Ga", 0.3295, 0.6654, 0.5772], ["Ga", 0.3291, 0.1604, 0.5768], ["Ga", 0.5012, 0.497, 0.5788], ["Ga", 0.667, 0.8318, 0.5757], ["Ga", 0.4965, 0.9931, 0.5769], ["Ga", 0.661, 0.3268, 0.5755], ["Ga", 0.8313, 0.6661, 0.577], ["Ga", 0.8317, 0.1652, 0.5749], ["N", 0.1632, 0.6627, 0.563], ["N", 0.3305, 0.9945, 0.5634], ["N", 0.1648, 0.1683, 0.5654], ["N", 0.3349, 0.4994, 0.5656], ["N", 0.4982, 0.828, 0.5635], ["N", 0.4948, 0.3288, 0.564], ["N", 0.6643, 0.6639, 0.564], ["N", 0.8339, 0.9991, 0.5632], ["N", 0.662, 0.161, 0.5626], ["N", 0.8279, 0.4972, 0.5638], ["N", 0.997, 0.831, 0.5631], ["N", 0.0006, 0.3321, 0.5639], ["Ga", 0.1664, 0.6664, 0.5234], ["Ga", 0.3331, 0.9993, 0.5236], ["Ga", 0.1662, 0.1675, 0.5246], ["Ga", 0.3336, 0.4996, 0.5248], ["Ga", 0.4995, 0.8326, 0.5236], ["Ga", 0.499, 0.3329, 0.5238], ["Ga", 0.6662, 0.6658, 0.5238], ["Ga", 0.834, 0.9998, 0.5233], ["Ga", 0.6658, 0.1657, 0.5231], ["Ga", 0.8329, 0.5, 0.5237], ["Ga", 0.9997, 0.8331, 0.5235], ["Ga", 0.0011, 0.3335, 0.5238], ["N", 0.0, 0.5, 0.5104], ["N", 0.1667, 0.8333, 0.5104], ["N", 0.0, 0.0, 0.5104], ["N", 0.1667, 0.3333, 0.5104], ["N", 0.3333, 0.6667, 0.5104], ["N", 0.3333, 0.1667, 0.5104], ["N", 0.5, 0.5, 0.5104], ["N", 0.6667, 0.8333, 0.5104], ["N", 0.5, 0.0, 0.5104], ["N", 0.6667, 0.3333, 0.5104], ["N", 0.8333, 0.6667, 0.5104], ["N", 0.8333, 0.1667, 0.5104], ["Ga", 0.0, 0.5, 0.4702], ["Ga", 0.1667, 0.8333, 0.4702], ["Ga", 0.0, 0.0, 0.4702], ["Ga", 0.1667, 0.3333, 0.4702], ["Ga", 0.3333, 0.6667, 0.4702], ["Ga", 0.3333, 0.1667, 0.4702], ["Ga", 0.5, 0.5, 0.4702], ["Ga", 0.6667, 0.8333, 0.4702], ["Ga", 0.5, 0.0, 0.4702], ["Ga", 0.6667, 0.3333, 0.4702], ["Ga", 0.8333, 0.6667, 0.4702], ["Ga", 0.8333, 0.1667, 0.4702], ["N", 0.1667, 0.6667, 0.457], ["N", 0.3333, 1.0, 0.457], ["N", 0.1667, 0.1667, 0.457], ["N", 0.3333, 0.5, 0.457], ["N", 0.5, 0.8333, 0.457], ["N", 0.5, 0.3333, 0.457], ["N", 0.6667, 0.6667, 0.457], ["N", 0.8333, 1.0, 0.457], ["N", 0.6667, 0.1667, 0.457], ["N", 0.8333, 0.5, 0.457], ["N", 0.0, 0.8333, 0.457], ["N", 1.0, 0.3333, 0.457], ["Ga", 0.1667, 0.6667, 0.4168], ["Ga", 0.3333, 1.0, 0.4168], ["Ga", 0.1667, 0.1667, 0.4168], ["Ga", 0.3333, 0.5, 0.4168], ["Ga", 0.5, 0.8333, 0.4168], ["Ga", 0.5, 0.3333, 0.4168], ["Ga", 0.6667, 0.6667, 0.4168], ["Ga", 0.8333, 1.0, 0.4168], ["Ga", 0.6667, 0.1667, 0.4168], ["Ga", 0.8333, 0.5, 0.4168], ["Ga", 0.0, 0.8333, 0.4168], ["Ga", 1.0, 0.3333, 0.4168], ["N", 0.0, 0.5, 0.4036], ["N", 0.1667, 0.8333, 0.4036], ["N", 0.0, 0.0, 0.4036], ["N", 0.1667, 0.3333, 0.4036], ["N", 0.3333, 0.6667, 0.4036], ["N", 0.3333, 0.1667, 0.4036], ["N", 0.5, 0.5, 0.4036], ["N", 0.6667, 0.8333, 0.4036], ["N", 0.5, 0.0, 0.4036], ["N", 0.6667, 0.3333, 0.4036], ["N", 0.8333, 0.6667, 0.4036], ["N", 0.8333, 0.1667, 0.4036], ["Ga", 0.0, 0.5, 0.3634], ["Ga", 0.1667, 0.8333, 0.3634], ["Ga", 0.0, 0.0, 0.3634], ["Ga", 0.1667, 0.3333, 0.3634], ["Ga", 0.3333, 0.6667, 0.3634], ["Ga", 0.3333, 0.1667, 0.3634], ["Ga", 0.5, 0.5, 0.3634], ["Ga", 0.6667, 0.8333, 0.3634], ["Ga", 0.5, 0.0, 0.3634], ["Ga", 0.6667, 0.3333, 0.3634], ["Ga", 0.8333, 0.6667, 0.3634], ["Ga", 0.8333, 0.1667, 0.3634], ["N", 0.1667, 0.6667, 0.3502], ["N", 0.3333, 1.0, 0.3502], ["N", 0.1667, 0.1667, 0.3502], ["N", 0.3333, 0.5, 0.3502], ["N", 0.5, 0.8333, 0.3502], ["N", 0.5, 0.3333, 0.3502], ["N", 0.6667, 0.6667, 0.3502], ["N", 0.8333, 1.0, 0.3502], ["N", 0.6667, 0.1667, 0.3502], ["N", 0.8333, 0.5, 0.3502], ["N", 0.0, 0.8333, 0.3502], ["N", 1.0, 0.3333, 0.3502], ["H", 0.3333, 1.0, 0.3292], ["H", 0.1667, 0.1667, 0.3292], ["H", 0.3333, 0.5, 0.3292], ["H", 0.5, 0.8333, 0.3292], ["H", 0.6667, 0.6667, 0.3292], ["H", 0.6667, 0.1667, 0.3292], ["H", 0.8333, 0.5, 0.3292], ["H", 0.0, 0.8333, 0.3292], ["H", 1.0, 0.3333, 0.3292], ["Ga", 0.9988, 0.5021, 0.0015], ["Ga", 0.1714, 0.8418, 1.0], ["Ga", 0.0013, 0.0025, 0.0005], ["Ga", 0.1696, 0.3401, 0.9995], ["Ga", 0.3336, 0.6719, 0.9986], ["Ga", 0.3353, 0.1727, 0.0003], ["Ga", 0.5015, 0.507, 0.0005], ["Ga", 0.6686, 0.8376, 0.0009], ["Ga", 0.5016, 0.005, 0.0002], ["Ga", 0.668, 0.34, 0.9999], ["Ga", 0.8367, 0.6712, 0.9996], ["Ga", 0.8373, 0.1711, 0.0005], ["N", 0.1664, 0.6714, 0.013], ["N", 0.3372, 0.0062, 0.0136], ["N", 0.1677, 0.1713, 0.0129], ["N", 0.3365, 0.5079, 0.0131], ["N", 0.4994, 0.8373, 0.0132], ["N", 0.5023, 0.3403, 0.0137], ["N", 0.6706, 0.6711, 0.0132], ["N", 0.8363, 0.0039, 0.0139], ["N", 0.6685, 0.173, 0.0127], ["N", 0.8334, 0.5042, 0.0134], ["N", 0.0019, 0.8352, 0.0134], ["N", 0.0012, 0.3372, 0.0136], ["Ga", 0.1672, 0.6677, 0.0531], ["Ga", 0.334, 0.0007, 0.0535], ["Ga", 0.1669, 0.1674, 0.0531], ["Ga", 0.3338, 0.5013, 0.0531], ["Ga", 0.4994, 0.8334, 0.0532], ["Ga", 0.5005, 0.3343, 0.0534], ["Ga", 0.6674, 0.6671, 0.0533], ["Ga", 0.8339, 0.0004, 0.0536], ["Ga", 0.6669, 0.1676, 0.0531], ["Ga", 0.8331, 0.5006, 0.0535], ["Ga", 0.0003, 0.8332, 0.0533], ["Ga", 0.0003, 0.3335, 0.0535], ["N", 0.0, 0.5, 0.0666], ["N", 0.1667, 0.8333, 0.0666], ["N", 0.0, 0.0, 0.0666], ["N", 0.1667, 0.3333, 0.0666], ["N", 0.3333, 0.6667, 0.0666], ["N", 0.3333, 0.1667, 0.0666], ["N", 0.5, 0.5, 0.0666], ["N", 0.6667, 0.8333, 0.0666], ["N", 0.5, 0.0, 0.0666], ["N", 0.6667, 0.3333, 0.0666], ["N", 0.8333, 0.6667, 0.0666], ["N", 0.8333, 0.1667, 0.0666], ["Ga", 0.0, 0.5, 0.1068], ["Ga", 0.1667, 0.8333, 0.1068], ["Ga", 0.0, 0.0, 0.1068], ["Ga", 0.1667, 0.3333, 0.1068], ["Ga", 0.3333, 0.6667, 0.1068], ["Ga", 0.3333, 0.1667, 0.1068], ["Ga", 0.5, 0.5, 0.1068], ["Ga", 0.6667, 0.8333, 0.1068], ["Ga", 0.5, 0.0, 0.1068], ["Ga", 0.6667, 0.3333, 0.1068], ["Ga", 0.8333, 0.6667, 0.1068], ["Ga", 0.8333, 0.1667, 0.1068], ["N", 0.1667, 0.6667, 0.12], ["N", 0.3333, 1.0, 0.12], ["N", 0.1667, 0.1667, 0.12], ["N", 0.3333, 0.5, 0.12], ["N", 0.5, 0.8333, 0.12], ["N", 0.5, 0.3333, 0.12], ["N", 0.6667, 0.6667, 0.12], ["N", 0.8333, 1.0, 0.12], ["N", 0.6667, 0.1667, 0.12], ["N", 0.8333, 0.5, 0.12], ["N", 0.0, 0.8333, 0.12], ["N", 1.0, 0.3333, 0.12], ["Ga", 0.1667, 0.6667, 0.1602], ["Ga", 0.3333, 1.0, 0.1602], ["Ga", 0.1667, 0.1667, 0.1602], ["Ga", 0.3333, 0.5, 0.1602], ["Ga", 0.5, 0.8333, 0.1602], ["Ga", 0.5, 0.3333, 0.1602], ["Ga", 0.6667, 0.6667, 0.1602], ["Ga", 0.8333, 1.0, 0.1602], ["Ga", 0.6667, 0.1667, 0.1602], ["Ga", 0.8333, 0.5, 0.1602], ["Ga", 0.0, 0.8333, 0.1602], ["Ga", 1.0, 0.3333, 0.1602], ["N", 0.0, 0.5, 0.1734], ["N", 0.1667, 0.8333, 0.1734], ["N", 0.0, 0.0, 0.1734], ["N", 0.1667, 0.3333, 0.1734], ["N", 0.3333, 0.6667, 0.1734], ["N", 0.3333, 0.1667, 0.1734], ["N", 0.5, 0.5, 0.1734], ["N", 0.6667, 0.8333, 0.1734], ["N", 0.5, 0.0, 0.1734], ["N", 0.6667, 0.3333, 0.1734], ["N", 0.8333, 0.6667, 0.1734], ["N", 0.8333, 0.1667, 0.1734], ["Ga", 0.0, 0.5, 0.2137], ["Ga", 0.1667, 0.8333, 0.2137], ["Ga", 0.0, 0.0, 0.2137], ["Ga", 0.1667, 0.3333, 0.2137], ["Ga", 0.3333, 0.6667, 0.2137], ["Ga", 0.3333, 0.1667, 0.2137], ["Ga", 0.5, 0.5, 0.2137], ["Ga", 0.6667, 0.8333, 0.2137], ["Ga", 0.5, 0.0, 0.2137], ["Ga", 0.6667, 0.3333, 0.2137], ["Ga", 0.8333, 0.6667, 0.2137], ["Ga", 0.8333, 0.1667, 0.2137], ["N", 0.1667, 0.6667, 0.2268], ["N", 0.3333, 1.0, 0.2268], ["N", 0.1667, 0.1667, 0.2268], ["N", 0.3333, 0.5, 0.2268], ["N", 0.5, 0.8333, 0.2268], ["N", 0.5, 0.3333, 0.2268], ["N", 0.6667, 0.6667, 0.2268], ["N", 0.8333, 1.0, 0.2268], ["N", 0.6667, 0.1667, 0.2268], ["N", 0.8333, 0.5, 0.2268], ["N", 0.0, 0.8333, 0.2268], ["N", 1.0, 0.3333, 0.2268], ["H", 0.3333, 1.0, 0.2478], ["H", 0.1667, 0.1667, 0.2478], ["H", 0.3333, 0.5, 0.2478], ["H", 0.5, 0.8333, 0.2478], ["H", 0.6667, 0.6667, 0.2478], ["H", 0.6667, 0.1667, 0.2478], ["H", 0.8333, 0.5, 0.2478], ["H", 0.0, 0.8333, 0.2478], ["H", 1.0, 0.3333, 0.2478], ["Ti", 0.8226, 0.8239, 0.6402], ["N", 0.8099, 0.4776, 0.6557], ["O", 0.1869, 0.8795, 0.9623], ["O", 0.8333, 0.6763, 0.6156], ["Ti", 0.6786, 0.0008, 0.6317], ["O", 0.8722, 0.7209, 0.7249], ["O", 0.4641, 0.639, 0.7862], ["O", 0.8249, 0.1539, 0.9629], ["O", 0.1662, 0.8898, 0.861], ["O", 0.6791, 0.1875, 0.8136], ["O", 0.4376, 0.5081, 0.859], ["Sn", 0.9885, 0.1509, 0.6807], ["N", 0.8064, 0.3818, 0.9026], ["N", 0.3569, 0.9688, 0.8136], ["Ti", 0.1439, 0.598, 0.9422], ["O", 0.5118, 0.0129, 0.9607], ["Sn", 0.489, 0.135, 0.6371], ["O", 0.4871, 0.2846, 0.66], ["Sn", 0.1575, 0.4946, 0.6423], ["O", 0.3645, 0.904, 0.9082], ["O", 0.1397, 0.8108, 0.614], ["O", 0.34, 0.2019, 0.7153], ["O", 0.3935, 0.1956, 0.8694], ["Sn", 0.1693, 0.7521, 0.8857], ["O", 0.2991, 0.369, 0.9066], ["Sn", 0.0957, 0.2693, 0.9292], ["O", 0.1459, 0.4019, 0.862], ["O", 0.3191, 0.9585, 0.6558], ["O", 0.7422, 0.7389, 0.865], ["O", 0.9795, 0.8105, 0.6577], ["Ti", 0.6433, 0.0132, 0.6918], ["O", 0.2208, 0.228, 0.8394], ["Sn", 0.8125, 0.8631, 0.7224], ["O", 0.9644, 0.3391, 0.6603], ["Ti", 0.6201, 0.2829, 0.8866], ["Ti", 0.0398, 0.2109, 0.8466], ["O", 0.8275, 0.1708, 0.7009], ["O", 0.1762, 0.3607, 0.6182], ["N", 0.3825, 0.8894, 0.8075], ["Sn", 0.6317, 0.8209, 0.7978], ["O", 0.8914, 0.2512, 0.8631], ["N", 0.6794, 0.6927, 0.6612], ["O", 0.829, 0.9975, 0.6575], ["Sn", 0.6639, 0.6959, 0.9394], ["O", 0.706, 0.7934, 0.7591], ["O", 0.4618, 0.4829, 0.6717], ["Ti", 0.42, 0.3343, 0.8441], ["N", 0.0525, 0.6971, 0.9226], ["O", 0.1776, 0.3771, 0.9634], ["N", 0.3724, 0.1959, 0.9624], ["Sn", 0.3192, 0.2828, 0.6808], ["O", 0.5313, 0.874, 0.6612], ["Sn", 0.1525, 0.974, 0.6368], ["O", 0.3025, 0.6805, 0.9614], ["O", 0.6135, 0.4268, 0.8653], ["Ti", 0.5058, 0.3494, 0.9448], ["O", 0.668, 0.1476, 0.6574], ["Ti", 0.2871, 0.4975, 0.886], ["Ti", 0.0242, 0.8701, 0.9386], ["Sn", 0.509, 0.1988, 0.7249], ["O", 0.6601, 0.5346, 0.9167], ["O", 0.0057, 0.9784, 0.9631], ["O", 0.6753, 0.38, 0.9614], ["O", 0.9808, 0.5032, 0.9629], ["Ti", 0.9798, 0.4236, 0.8831], ["O", 0.5067, 0.2182, 0.918], ["Ti", 0.6076, 0.5821, 0.8792], ["O", 0.1277, 0.6618, 0.6572], ["O", 0.809, 0.1628, 0.6129], ["N", 0.9764, 0.4894, 0.6151], ["N", 0.6958, 0.9777, 0.9102], ["Sn", 0.8409, 0.5203, 0.9339], ["O", 0.8428, 0.6797, 0.9598], ["Sn", 0.79, 0.515, 0.7391], ["O", 0.9832, 0.0296, 0.7123], ["Ti", 0.8219, 0.3389, 0.6327], ["O", 0.5947, 0.477, 0.7508], ["O", 0.3368, 0.638, 0.6642], ["O", 0.6512, 0.2971, 0.6135], ["O", 0.1526, 0.113, 0.6634], ["O", 0.8589, 0.8304, 0.9171], ["Sn", 0.5111, 0.8625, 0.8895], ["O", 0.3041, 0.6739, 0.6148], ["Sn", 0.5234, 0.6035, 0.7507], ["O", 0.5199, 0.1774, 0.765], ["Sn", 0.3562, 0.0287, 0.939], ["N", 0.659, 0.8425, 0.9626], ["O", 0.4363, 0.5965, 0.7159], ["Sn", 0.857, 0.3754, 0.6924], ["N", 0.1311, 0.4854, 0.9115], ["Ti", 0.6251, 0.2926, 0.7918], ["O", 0.8933, 0.1168, 0.8236], ["O", 0.6543, 0.9329, 0.8562], ["Sn", 0.0757, 0.7494, 0.7047], ["Sn", 0.8155, 0.9248, 0.8848], ["O", 0.5343, 0.679, 0.9039], ["O", 0.5076, 0.334, 0.8134], ["Ti", 0.7393, 0.1252, 0.8416], ["Ti", 0.6765, 0.0064, 0.9475], ["O", 0.1673, 0.3321, 0.6854], ["O", 0.5395, 0.4908, 0.6157], ["N", 0.6448, 0.8528, 0.7046], ["N", 0.9718, 0.5413, 0.7178], ["N", 0.0088, 0.0715, 0.8733], ["Ti", 0.9633, 0.638, 0.6376], ["O", 0.029, 0.5806, 0.8653], ["O", 0.3283, 0.7055, 0.8759], ["N", 0.4992, 0.9714, 0.6158], ["O", 0.6953, 0.8576, 0.6138], ["N", 0.685, 0.3575, 0.711], ["Ti", 0.3486, 0.8055, 0.6433], ["Ti", 0.5097, 0.6784, 0.6818], ["O", 0.1777, 0.0062, 0.9162], ["O", 0.6182, 0.1449, 0.8683], ["O", 0.3236, 0.1276, 0.6145], ["O", 0.5185, 0.5161, 0.9617], ["Ti", 0.6098, 0.4964, 0.6486], ["Sn", 0.1911, 0.0667, 0.8749], ["O", 0.5172, 0.0324, 0.7112], ["O", 0.9948, 0.9757, 0.615], ["O", 0.7806, 0.4334, 0.7769]]}, "structure_after_r2scan": {"lattice_angstrom": [[9.567, 5.524, 0.0], [-9.567, 5.524, 0.0], [0.0, 0.0, 48.625]], "sites_fractional": [["Ga", 0.996, 0.4964, 0.5757], ["Ga", 0.1627, 0.826, 0.5766], ["Ga", 0.9994, 0.9966, 0.5778], ["Ga", 0.1666, 0.3374, 0.5804], ["Ga", 0.3315, 0.6655, 0.5756], ["Ga", 0.33, 0.1594, 0.5772], ["Ga", 0.5021, 0.4961, 0.5784], ["Ga", 0.6683, 0.8313, 0.5759], ["Ga", 0.4981, 0.9917, 0.5773], ["Ga", 0.6616, 0.3265, 0.5757], ["Ga", 0.8321, 0.6646, 0.5771], ["Ga", 0.8321, 0.1642, 0.5753], ["N", 0.1629, 0.6614, 0.5628], ["N", 0.3314, 0.9931, 0.5637], ["N", 0.1658, 0.1683, 0.5658], ["N", 0.3356, 0.4983, 0.5653], ["N", 0.5013, 0.8288, 0.5631], ["N", 0.4952, 0.3274, 0.564], ["N", 0.6658, 0.6637, 0.5641], ["N", 0.8353, 0.9987, 0.5635], ["N", 0.6632, 0.1608, 0.5629], ["N", 0.8269, 0.4964, 0.5634], ["N", 0.9982, 0.8303, 0.5634], ["N", 0.0004, 0.3309, 0.5639], ["Ga", 0.1661, 0.6664, 0.5232], ["Ga", 0.3333, 0.999, 0.5238], ["Ga", 0.1664, 0.1674, 0.5248], ["Ga", 0.3336, 0.4991, 0.5245], ["Ga", 0.5003, 0.8332, 0.5233], ["Ga", 0.4991, 0.3326, 0.5238], ["Ga", 0.6665, 0.666, 0.5238], ["Ga", 0.8341, 0.9999, 0.5235], ["Ga", 0.6658, 0.1656, 0.5233], ["Ga", 0.8324, 0.4999, 0.5235], ["Ga", 0.9997, 0.833, 0.5237], ["Ga", 0.0008, 0.3331, 0.5238], ["N", 0.0, 0.5, 0.5104], ["N", 0.1667, 0.8333, 0.5104], ["N", 0.0, 0.0, 0.5104], ["N", 0.1667, 0.3333, 0.5104], ["N", 0.3333, 0.6667, 0.5104], ["N", 0.3333, 0.1667, 0.5104], ["N", 0.5, 0.5, 0.5104], ["N", 0.6667, 0.8333, 0.5104], ["N", 0.5, 0.0, 0.5104], ["N", 0.6667, 0.3333, 0.5104], ["N", 0.8333, 0.6667, 0.5104], ["N", 0.8333, 0.1667, 0.5104], ["Ga", 0.0, 0.5, 0.4702], ["Ga", 0.1667, 0.8333, 0.4702], ["Ga", 0.0, 0.0, 0.4702], ["Ga", 0.1667, 0.3333, 0.4702], ["Ga", 0.3333, 0.6667, 0.4702], ["Ga", 0.3333, 0.1667, 0.4702], ["Ga", 0.5, 0.5, 0.4702], ["Ga", 0.6667, 0.8333, 0.4702], ["Ga", 0.5, 0.0, 0.4702], ["Ga", 0.6667, 0.3333, 0.4702], ["Ga", 0.8333, 0.6667, 0.4702], ["Ga", 0.8333, 0.1667, 0.4702], ["N", 0.1667, 0.6667, 0.457], ["N", 0.3333, 1.0, 0.457], ["N", 0.1667, 0.1667, 0.457], ["N", 0.3333, 0.5, 0.457], ["N", 0.5, 0.8333, 0.457], ["N", 0.5, 0.3333, 0.457], ["N", 0.6667, 0.6667, 0.457], ["N", 0.8333, 1.0, 0.457], ["N", 0.6667, 0.1667, 0.457], ["N", 0.8333, 0.5, 0.457], ["N", 0.0, 0.8333, 0.457], ["N", 1.0, 0.3333, 0.457], ["Ga", 0.1667, 0.6667, 0.4168], ["Ga", 0.3333, 1.0, 0.4168], ["Ga", 0.1667, 0.1667, 0.4168], ["Ga", 0.3333, 0.5, 0.4168], ["Ga", 0.5, 0.8333, 0.4168], ["Ga", 0.5, 0.3333, 0.4168], ["Ga", 0.6667, 0.6667, 0.4168], ["Ga", 0.8333, 1.0, 0.4168], ["Ga", 0.6667, 0.1667, 0.4168], ["Ga", 0.8333, 0.5, 0.4168], ["Ga", 0.0, 0.8333, 0.4168], ["Ga", 1.0, 0.3333, 0.4168], ["N", 0.0, 0.5, 0.4036], ["N", 0.1667, 0.8333, 0.4036], ["N", 0.0, 0.0, 0.4036], ["N", 0.1667, 0.3333, 0.4036], ["N", 0.3333, 0.6667, 0.4036], ["N", 0.3333, 0.1667, 0.4036], ["N", 0.5, 0.5, 0.4036], ["N", 0.6667, 0.8333, 0.4036], ["N", 0.5, 0.0, 0.4036], ["N", 0.6667, 0.3333, 0.4036], ["N", 0.8333, 0.6667, 0.4036], ["N", 0.8333, 0.1667, 0.4036], ["Ga", 0.0, 0.5, 0.3634], ["Ga", 0.1667, 0.8333, 0.3634], ["Ga", 0.0, 0.0, 0.3634], ["Ga", 0.1667, 0.3333, 0.3634], ["Ga", 0.3333, 0.6667, 0.3634], ["Ga", 0.3333, 0.1667, 0.3634], ["Ga", 0.5, 0.5, 0.3634], ["Ga", 0.6667, 0.8333, 0.3634], ["Ga", 0.5, 0.0, 0.3634], ["Ga", 0.6667, 0.3333, 0.3634], ["Ga", 0.8333, 0.6667, 0.3634], ["Ga", 0.8333, 0.1667, 0.3634], ["N", 0.1667, 0.6667, 0.3502], ["N", 0.3333, 1.0, 0.3502], ["N", 0.1667, 0.1667, 0.3502], ["N", 0.3333, 0.5, 0.3502], ["N", 0.5, 0.8333, 0.3502], ["N", 0.5, 0.3333, 0.3502], ["N", 0.6667, 0.6667, 0.3502], ["N", 0.8333, 1.0, 0.3502], ["N", 0.6667, 0.1667, 0.3502], ["N", 0.8333, 0.5, 0.3502], ["N", 0.0, 0.8333, 0.3502], ["N", 1.0, 0.3333, 0.3502], ["H", 0.3333, 1.0, 0.3292], ["H", 0.1667, 0.1667, 0.3292], ["H", 0.3333, 0.5, 0.3292], ["H", 0.5, 0.8333, 0.3292], ["H", 0.6667, 0.6667, 0.3292], ["H", 0.6667, 0.1667, 0.3292], ["H", 0.8333, 0.5, 0.3292], ["H", 0.0, 0.8333, 0.3292], ["H", 1.0, 0.3333, 0.3292], ["Ga", 0.9953, 0.4975, 0.003], ["Ga", 0.1722, 0.8391, 0.0004], ["Ga", 0.0006, 0.9991, 0.0003], ["Ga", 0.1678, 0.3405, 0.0006], ["Ga", 0.3356, 0.6716, 1.0], ["Ga", 0.336, 0.1709, 0.9993], ["Ga", 0.5038, 0.5037, 0.0003], ["Ga", 0.6691, 0.8332, 0.0004], ["Ga", 0.5033, 0.0037, 0.9998], ["Ga", 0.6678, 0.3383, 0.9984], ["Ga", 0.8378, 0.6688, 0.0001], ["Ga", 0.8354, 0.1663, 0.9996], ["N", 0.166, 0.6683, 0.0133], ["N", 0.3386, 0.0053, 0.0133], ["N", 0.1678, 0.1705, 0.0121], ["N", 0.3381, 0.5057, 0.0131], ["N", 0.5019, 0.8369, 0.0132], ["N", 0.502, 0.3366, 0.0133], ["N", 0.6712, 0.6681, 0.0133], ["N", 0.8357, 0.0004, 0.0136], ["N", 0.6695, 0.1719, 0.0121], ["N", 0.831, 0.5015, 0.0138], ["N", 0.0032, 0.8338, 0.0137], ["N", 0.9983, 0.3317, 0.0142], ["Ga", 0.1669, 0.6674, 0.0534], ["Ga", 0.3345, 0.001, 0.0533], ["Ga", 0.1669, 0.1672, 0.0529], ["Ga", 0.3343, 0.501, 0.0533], ["Ga", 0.5002, 0.8339, 0.0533], ["Ga", 0.5006, 0.3337, 0.0531], ["Ga", 0.6674, 0.6669, 0.0534], ["Ga", 0.8337, 0.0001, 0.0534], ["Ga", 0.6672, 0.1678, 0.0527], ["Ga", 0.832, 0.5, 0.0537], ["Ga", 0.0002, 0.833, 0.0535], ["Ga", 0.9993, 0.3321, 0.0539], ["N", 0.0, 0.5, 0.0666], ["N", 0.1667, 0.8333, 0.0666], ["N", 0.0, 0.0, 0.0666], ["N", 0.1667, 0.3333, 0.0666], ["N", 0.3333, 0.6667, 0.0666], ["N", 0.3333, 0.1667, 0.0666], ["N", 0.5, 0.5, 0.0666], ["N", 0.6667, 0.8333, 0.0666], ["N", 0.5, 0.0, 0.0666], ["N", 0.6667, 0.3333, 0.0666], ["N", 0.8333, 0.6667, 0.0666], ["N", 0.8333, 0.1667, 0.0666], ["Ga", 0.0, 0.5, 0.1068], ["Ga", 0.1667, 0.8333, 0.1068], ["Ga", 0.0, 0.0, 0.1068], ["Ga", 0.1667, 0.3333, 0.1068], ["Ga", 0.3333, 0.6667, 0.1068], ["Ga", 0.3333, 0.1667, 0.1068], ["Ga", 0.5, 0.5, 0.1068], ["Ga", 0.6667, 0.8333, 0.1068], ["Ga", 0.5, 0.0, 0.1068], ["Ga", 0.6667, 0.3333, 0.1068], ["Ga", 0.8333, 0.6667, 0.1068], ["Ga", 0.8333, 0.1667, 0.1068], ["N", 0.1667, 0.6667, 0.12], ["N", 0.3333, 1.0, 0.12], ["N", 0.1667, 0.1667, 0.12], ["N", 0.3333, 0.5, 0.12], ["N", 0.5, 0.8333, 0.12], ["N", 0.5, 0.3333, 0.12], ["N", 0.6667, 0.6667, 0.12], ["N", 0.8333, 1.0, 0.12], ["N", 0.6667, 0.1667, 0.12], ["N", 0.8333, 0.5, 0.12], ["N", 0.0, 0.8333, 0.12], ["N", 1.0, 0.3333, 0.12], ["Ga", 0.1667, 0.6667, 0.1602], ["Ga", 0.3333, 1.0, 0.1602], ["Ga", 0.1667, 0.1667, 0.1602], ["Ga", 0.3333, 0.5, 0.1602], ["Ga", 0.5, 0.8333, 0.1602], ["Ga", 0.5, 0.3333, 0.1602], ["Ga", 0.6667, 0.6667, 0.1602], ["Ga", 0.8333, 1.0, 0.1602], ["Ga", 0.6667, 0.1667, 0.1602], ["Ga", 0.8333, 0.5, 0.1602], ["Ga", 0.0, 0.8333, 0.1602], ["Ga", 1.0, 0.3333, 0.1602], ["N", 0.0, 0.5, 0.1734], ["N", 0.1667, 0.8333, 0.1734], ["N", 0.0, 0.0, 0.1734], ["N", 0.1667, 0.3333, 0.1734], ["N", 0.3333, 0.6667, 0.1734], ["N", 0.3333, 0.1667, 0.1734], ["N", 0.5, 0.5, 0.1734], ["N", 0.6667, 0.8333, 0.1734], ["N", 0.5, 0.0, 0.1734], ["N", 0.6667, 0.3333, 0.1734], ["N", 0.8333, 0.6667, 0.1734], ["N", 0.8333, 0.1667, 0.1734], ["Ga", 0.0, 0.5, 0.2137], ["Ga", 0.1667, 0.8333, 0.2137], ["Ga", 0.0, 0.0, 0.2137], ["Ga", 0.1667, 0.3333, 0.2137], ["Ga", 0.3333, 0.6667, 0.2137], ["Ga", 0.3333, 0.1667, 0.2137], ["Ga", 0.5, 0.5, 0.2137], ["Ga", 0.6667, 0.8333, 0.2137], ["Ga", 0.5, 0.0, 0.2137], ["Ga", 0.6667, 0.3333, 0.2137], ["Ga", 0.8333, 0.6667, 0.2137], ["Ga", 0.8333, 0.1667, 0.2137], ["N", 0.1667, 0.6667, 0.2268], ["N", 0.3333, 1.0, 0.2268], ["N", 0.1667, 0.1667, 0.2268], ["N", 0.3333, 0.5, 0.2268], ["N", 0.5, 0.8333, 0.2268], ["N", 0.5, 0.3333, 0.2268], ["N", 0.6667, 0.6667, 0.2268], ["N", 0.8333, 1.0, 0.2268], ["N", 0.6667, 0.1667, 0.2268], ["N", 0.8333, 0.5, 0.2268], ["N", 0.0, 0.8333, 0.2268], ["N", 1.0, 0.3333, 0.2268], ["H", 0.3333, 1.0, 0.2478], ["H", 0.1667, 0.1667, 0.2478], ["H", 0.3333, 0.5, 0.2478], ["H", 0.5, 0.8333, 0.2478], ["H", 0.6667, 0.6667, 0.2478], ["H", 0.6667, 0.1667, 0.2478], ["H", 0.8333, 0.5, 0.2478], ["H", 0.0, 0.8333, 0.2478], ["H", 1.0, 0.3333, 0.2478], ["Ti", 0.83, 0.8166, 0.6399], ["N", 0.813, 0.4735, 0.6566], ["O", 0.1889, 0.8779, 0.9629], ["O", 0.8348, 0.6721, 0.6159], ["Ti", 0.6815, 0.9957, 0.6325], ["O", 0.9076, 0.7502, 0.7268], ["O", 0.4807, 0.7269, 0.7744], ["O", 0.8164, 0.1302, 0.9623], ["O", 0.164, 0.8409, 0.8634], ["O", 0.6924, 0.1976, 0.8147], ["O", 0.4384, 0.4738, 0.8618], ["Sn", 0.9909, 0.1601, 0.6786], ["N", 0.8243, 0.3513, 0.9054], ["N", 0.2585, 0.9496, 0.8055], ["Ti", 0.1476, 0.5499, 0.947], ["O", 0.5104, 0.0027, 0.9605], ["Sn", 0.4909, 0.1291, 0.6376], ["O", 0.4917, 0.2819, 0.6596], ["Sn", 0.1657, 0.4739, 0.649], ["O", 0.3684, 0.9049, 0.908], ["O", 0.1414, 0.8069, 0.6144], ["O", 0.3382, 0.1911, 0.7143], ["O", 0.3487, 0.1634, 0.8658], ["Sn", 0.1807, 0.7199, 0.891], ["O", 0.352, 0.372, 0.9164], ["Sn", 0.1371, 0.2557, 0.9308], ["O", 0.1607, 0.3619, 0.8705], ["O", 0.3205, 0.9539, 0.6557], ["O", 0.7474, 0.7104, 0.8651], ["O", 0.986, 0.8088, 0.6579], ["Ti", 0.6496, 0.0052, 0.6928], ["O", 0.2151, 0.2403, 0.8287], ["Sn", 0.8549, 0.898, 0.7252], ["O", 0.9597, 0.3295, 0.6608], ["Ti", 0.6449, 0.2645, 0.8889], ["Ti", 0.0516, 0.1998, 0.8462], ["O", 0.825, 0.1688, 0.7016], ["O", 0.1709, 0.3648, 0.6179], ["N", 0.3391, 0.9205, 0.8078], ["Sn", 0.6416, 0.9013, 0.7895], ["O", 0.8975, 0.2359, 0.8625], ["N", 0.6874, 0.6859, 0.6607], ["O", 0.8294, 0.9959, 0.6591], ["Sn", 0.672, 0.6825, 0.9387], ["O", 0.7606, 0.8641, 0.7619], ["O", 0.4672, 0.4803, 0.6705], ["Ti", 0.3908, 0.3053, 0.8418], ["N", 0.0579, 0.664, 0.9263], ["O", 0.1621, 0.3817, 0.9641], ["N", 0.3646, 0.1908, 0.9606], ["Sn", 0.3275, 0.2812, 0.6803], ["O", 0.5418, 0.8704, 0.6627], ["Sn", 0.1566, 0.972, 0.6373], ["O", 0.3058, 0.6734, 0.9626], ["O", 0.6285, 0.3949, 0.8678], ["Ti", 0.4912, 0.3441, 0.941], ["O", 0.6675, 0.1436, 0.6588], ["Ti", 0.3329, 0.5022, 0.8925], ["Ti", 0.0193, 0.8481, 0.9413], ["Sn", 0.5057, 0.1873, 0.7258], ["O", 0.6793, 0.5198, 0.9173], ["O", 0.0013, 0.9665, 0.9631], ["O", 0.6706, 0.37, 0.9606], ["O", 0.9714, 0.4746, 0.9653], ["Ti", 0.0059, 0.3966, 0.8852], ["O", 0.5114, 0.2097, 0.9165], ["Ti", 0.6197, 0.5502, 0.8794], ["O", 0.1317, 0.6428, 0.6557], ["O", 0.81, 0.1595, 0.6136], ["N", 0.9592, 0.4843, 0.6136], ["N", 0.689, 0.9458, 0.909], ["Sn", 0.8457, 0.4954, 0.9353], ["O", 0.8508, 0.6732, 0.9606], ["Sn", 0.7817, 0.5273, 0.7386], ["O", 0.0118, 0.0689, 0.7122], ["Ti", 0.8209, 0.3339, 0.6323], ["O", 0.6221, 0.5553, 0.7461], ["O", 0.3513, 0.6366, 0.6605], ["O", 0.6502, 0.2944, 0.6139], ["O", 0.1572, 0.1188, 0.6625], ["O", 0.8629, 0.8161, 0.9165], ["Sn", 0.5241, 0.9022, 0.8838], ["O", 0.3178, 0.6879, 0.6126], ["Sn", 0.5576, 0.6886, 0.7417], ["O", 0.5141, 0.1668, 0.7659], ["Sn", 0.3573, 0.0222, 0.939], ["N", 0.6573, 0.8251, 0.9619], ["O", 0.4228, 0.5995, 0.7114], ["Sn", 0.8414, 0.3701, 0.6931], ["N", 0.1665, 0.4754, 0.9132], ["Ti", 0.6219, 0.2866, 0.7927], ["O", 0.9076, 0.1214, 0.8206], ["O", 0.6753, 0.9261, 0.8535], ["Sn", 0.0824, 0.7455, 0.7075], ["Sn", 0.8092, 0.8985, 0.8826], ["O", 0.5357, 0.6326, 0.9044], ["O", 0.5034, 0.3202, 0.814], ["Ti", 0.7592, 0.1183, 0.8382], ["Ti", 0.6705, 0.9851, 0.9461], ["O", 0.1785, 0.3453, 0.6806], ["O", 0.5401, 0.4884, 0.6152], ["N", 0.6605, 0.8436, 0.7092], ["N", 0.9591, 0.5386, 0.7182], ["N", 0.0061, 0.0398, 0.8688], ["Ti", 0.9688, 0.6298, 0.6375], ["O", 0.051, 0.55, 0.8679], ["O", 0.3555, 0.7026, 0.8795], ["N", 0.5054, 0.9709, 0.6163], ["O", 0.6987, 0.8559, 0.6142], ["N", 0.6735, 0.3562, 0.7128], ["Ti", 0.349, 0.7969, 0.6415], ["Ti", 0.5168, 0.6737, 0.6796], ["O", 0.1699, 0.9826, 0.9171], ["O", 0.6035, 0.1038, 0.8693], ["O", 0.3258, 0.1239, 0.6148], ["O", 0.5241, 0.5083, 0.9619], ["Ti", 0.6161, 0.4927, 0.6473], ["Sn", 0.1669, 0.0072, 0.8761], ["O", 0.5253, 0.0259, 0.7119], ["O", 0.9981, 0.9734, 0.6155], ["O", 0.7572, 0.436, 0.7759]]}, "definitions": "The barrier for holes is the channel's valence edge less the insulator's, and that for electrons is the insulator's conduction edge less the channel's. By our own rule, the glass's valence edge passes over one filled level for every 20 anions, which in oxides usually puts it 0.2 to 0.7 eV under the highest, and with nitrogen can put it further. Its conduction edge passes over up to as many empty levels that are spread over fewer than ten atoms.", "run_times": ["r²SCAN and HSE06 on the channel's crystal (4 atoms): 11 s on 16 vCPUs (Intel Xeon).", "melt, quench and vibrations of the glass with PET-MAD, 6 runs (107 atoms): 877 to 2,845 s each on 4 vCPUs (AMD EPYC, Intel Xeon).", "r²SCAN relaxation of the glass in the DFT code, 6 runs (107 atoms): 274 to 1,668 s each on 16 vCPUs (AMD EPYC, Intel Xeon).", "levels of the glass in the DFT code, once with HSE06 and twice with dielectric-dependent PBE0, 6 runs (107 atoms): 598 to 853 s each on 16 vCPUs (Intel Xeon).", "melt and quench of the insulator on the channel with PET-MAD, 10 runs (289 atoms): 1,271 to 1,899 s each on 16 vCPUs (AMD EPYC).", "r²SCAN relaxation of the stack in the DFT code, 10 runs (379 atoms): 464 to 1,783 s each on 16 vCPUs (AMD EPYC, Intel Xeon)."]}